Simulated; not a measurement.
{"formula": "NpO2(NO3)2·3H2O", "space_group": "P-1", "property": "Bader charges", "method": {"name": "r²SCAN+rVV10, with Bader's analysis of the density", "program": "our DFT code", "known_error": "In our tests on over 100 crystals, our DFT code's and VASP's mean charges of an element differed by 0.01 e in the median, and by about 0.3 e at most, in perchlorates, where our DFT code's match a calculation with all the electrons."}, "notes": ["Sites are numbered by element in the order of the structure's list, and are given only where an element's atoms differ by 0.05 e or more.", "A Bader charge is not an oxidation state: in a salt it's usually smaller, and in an alloy it also counts how the atoms share the space.", "Our own script averages the atoms' charges, and gives any maximum of the density on a bond between two like atoms of a non-metal or metalloid to those atoms.", "The values leave out spin–orbit coupling.", "The remaining notes are on the crystal's structure and ground state.", "A partly filled 5f shell has several states in r²SCAN, and a calculation can end in one that is up to 0.1 eV per atom above the lowest, with another gap and another ranking of the magnetic orders.", "The ground state's moments on neptunium are the spins alone, without the orbital moments that spin–orbit coupling brings. The real moments on neptunium, and their order, may be quite different, or they may vanish.", "r²SCAN puts the filled 5f levels of neptunium too high and the empty ones too low, so the real gap may be much wider than r²SCAN's, as it was by 1.5 to 2 eV in our tests of three dioxides.", "With spin–orbit coupling a gap in r²SCAN+rVV10 is usually too narrow, so it needn't be nearer the real one than the gap without.", "r²SCAN+rVV10 can choose the wrong magnetic order, or give one to a crystal that really has none."], "caution": "The crystal's structure or ground state is in some doubt; see the notes after the results.", "structure": {"cell": {"a": 6.855, "b": 6.982, "c": 9.605, "alpha": 83.02, "beta": 83.41, "gamma": 65.01}, "sites": [["Np", "1a", 0, 0, 0], ["Np", "1g", 0, 0.5, 0.5], ["N", "2i", 0.2598, 0.2262, 0.0483], ["N", "2i", 0.3307, 0.1139, 0.3907], ["H", "2i", 0.2023, 0.8188, 0.4483], ["H", "2i", 0.2903, 0.7413, 0.7698], ["H", "2i", 0.3013, 0.9619, 0.7397], ["H", "2i", 0.3473, 0.3938, 0.7732], ["H", "2i", 0.3693, 0.6169, 0.3743], ["H", "2i", 0.4734, 0.5862, 0.154], ["O", "2i", 0.097, 0.407, 0.6678], ["O", "2i", 0.1126, 0.2113, 0.1368], ["O", "2i", 0.1526, 0.116, 0.4465], ["O", "2i", 0.1851, 0.7691, 0.085], ["O", "2i", 0.2043, 0.8954, 0.7759], ["O", "2i", 0.2486, 0.6668, 0.4472], ["O", "2i", 0.2819, 0.14, 0.9344], ["O", "2i", 0.3552, 0.2831, 0.3912], ["O", "2i", 0.3706, 0.3138, 0.0705], ["O", "2i", 0.4373, 0.471, 0.7666], ["O", "2i", 0.471, 0.957, 0.3405]], "relaxed_in": "r²SCAN+rVV10", "starting_structure": "a calculated one from the Open Quantum Materials Database"}, "values": {"mean_charges_e": {"Np": 2.91, "N": 0.89, "H": 0.64, "O": -0.77}, "charges_of_unlike_sites_e": {"O1": -0.81, "O2": -0.56, "O3": -0.58, "O4": -0.85, "O5": -1.22, "O6": -1.23, "O7": -0.58, "O8": -0.55, "O9": -0.46, "O10": -1.2, "O11": -0.49}, "mean_basin_volumes_Å3": {"Np": 14.4, "N": 5.5, "H": 1.8, "O": 15.4}}, "ground_state": {"method": "r²SCAN+rVV10", "program": "our DFT code", "energy_above_hull_meV_per_atom": 0, "magnetic_order": "ferromagnetic", "kind_of_order_is_decided_in_this_method": false}, "notes_on_the_results": {"notes": ["The remaining notes are on the crystal's structure and ground state.", "The magnetic order is undecided, since the lowest states are too close to rank with confidence."]}, "run_times": {"this_property": ["Our DFT code, r²SCAN+rVV10 single point with Bader charges (40 atoms, 144 k-points, spin-polarised): 11 min on 16 vCPUs (Intel Xeon)."]}}